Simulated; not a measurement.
{"film": "hydrogenated amorphous carbon (a-C:H) with 36% H", "guest": "K", "charge": "0", "method": "Plane-wave PAW DFT in our DFT code, at Γ, in fixed periodic cells with one added atom of the guest. Many starts were proposed by a learned potential, and r²SCAN found every structure here, with a cutoff of 330 eV, coarse grids and a held total spin. Energies are single points at those structures, with a free spin and the program's search for lower electronic states, in r²SCAN, r²SCAN+rVV10 and PBEsol at 570 eV, and in HSE06 and DD-PBE0 at 510 eV. (The cutoffs are smooth, and the program's warnings quote their upper ends, 10% higher.) Another method may prefer another site, spin or path than r²SCAN's. DD-PBE0 is PBE0 with 1/ε∞ of exact exchange, here 0.27. A full shell with a wide gap was tested for a magnetic state only in r²SCAN. There is no spin–orbit coupling, and no thermal or zero-point term. A cell's highest filled and lowest empty Kohn–Sham levels are given where they lie at the guest, shifted for its images, which can put them outside the gap.", "cells": "The film is modelled by 5 periodic cells, with no surface, which were chosen from 12 for a low energy and a wide gap. Each was built from chosen groups, with no dangling bond, by Wooten, Winer and Weaire's bond switching on our own rough springs, at a chosen 1.75 g/cm³, so its chemistry is assumed, and a deposited film has more defects. The learned potential PET-MAD-S 1.6 then relaxed each, with or without a brief anneal, and kept whichever of 20 or more local disturbances lowered it, and r²SCAN+rVV10 relaxed it to zero stress. This record uses 2 of them.", "check_against_measurements": "This film and charge haven't been checked. In the method's main check, which it missed, singly charged ions' barriers in SiO₂ and As₂Se₃ were about a quarter too low. Six looser comparisons were from 56% too low to 31% too high, and four disputed or doubtful measurements were missed by factors of 2 to 9.", "known_errors": "Cells' barriers scatter by a median 21% of their mean. A missed chain leaves a barrier too high, and a missed site too low. Searched twice as hard from another seed, 11 barriers under 2.8 eV moved by a mean of 7% (37% at worst). Higher ones are usually too high: 11 moved by a mean of 12% (39% at worst), mostly downwards. The RPA, at r²SCAN's structures, differed from 113 full shells' barriers by a mean of 4%, and VASP's r²SCAN from 14 barriers by 1%. In cells four times as large, 9 barriers at charge +1 moved by a mean of 1.4%, and 3 other saddles weren't found again. Real films have rarer and deeper traps, and other defects, than a few small cells do.", "film_alone": {"atoms_in_a_cell": {"C": 96, "H": 54}, "density_g_per_cm3": 1.75, "r²SCAN_permittivity_at_Γ_as_a_median_of_three_cells": {"static": 3.82, "optical": 3.73}, "gap_at_Γ_eV": {"r²SCAN": 2.42, "r²SCAN+rVV10": 2.41, "PBEsol": 2.22, "HSE06": 3.15, "DD-PBE0": 4.03}}, "definitions": "A cell's barrier is the highest top on the lowest chain of hops found that takes the guest from its lowest site to a site at least 10 Å away, and counts from the lowest site. The search, in r²SCAN, pulled the guest from the low sites in many directions, ran elastic bands between some of them, converged the saddles that mattered, and relaxed to both sides of each. The other methods were run only at the first site and r²SCAN's one or two highest tops, so they can miss their own highest. It's that atom's own barrier, with no field and no other defect. The charge is the whole cell's, and the barrier has no correction for its images. The film's strain energy is that of its atoms as they stand, with the guest taken away, over the untouched film. Its lasting change compares the last site with the first, each emptied and relaxed. Two of the film's atoms count as bonded up to 0.33 Å over their covalent radii's sum, unless both are Si, Ge, B or P and they share two or more N, O or C neighbours. A bond is listed as broken or made only if their distance also changes by over 0.5 Å, and a metal's contacts with metals, Si or Ge aren't listed.", "this_charge's_mean_energy_over_the_stablest_at_mid-gap_eV": {"r²SCAN": 0.49, "HSE06": 0.63}, "mean_barrier_eV": {"r²SCAN": 1.54, "r²SCAN+rVV10": 1.55, "PBEsol": 1.39, "HSE06": 1.49, "DD-PBE0": 1.48}, "methods_spread_percent_of_r²SCAN's": 10, "methods_agree_on_the_cells'_order": true, "rates": {"about": "log₁₀ of the rate a second of such a move, from each method's mean barrier, with an assumed prefactor of 10¹³ a second, no field, and the film and the charge unchanged. An error of 0.2 eV is 1.5 powers of ten at 400 °C.", "100 °C": {"r²SCAN": -7.8, "r²SCAN+rVV10": -7.9, "PBEsol": -5.8, "HSE06": -7.1, "DD-PBE0": -7.0, "r²SCAN's_slowest_and_fastest_cells": [-8.5, -7.2]}, "400 °C": {"r²SCAN": 1.5, "r²SCAN+rVV10": 1.4, "PBEsol": 2.6, "HSE06": 1.8, "DD-PBE0": 1.9, "r²SCAN's_slowest_and_fastest_cells": [1.1, 1.8]}}, "by_cell": {"cell 1": {"search": "142 pulls and 5 bands met 36 sites and 10 converged saddles, in 4,500 force calls, of which the last 3,775 gained little or nothing.", "barrier_eV": {"r²SCAN": 1.49, "r²SCAN+rVV10": 1.5, "PBEsol": 1.27, "HSE06": 1.43, "DD-PBE0": 1.42}, "r²SCAN": {"lowest_site": {"film's_bonds_changed": {"broken": {"C–H": 1}, "made": {"C–H": 1}}, "neighbours_Å": "H 2.58, H 2.63, H 2.70, H 2.75, H 2.80, H 2.89, C 2.91, H 2.92, C 2.98, C 2.98, C 2.99", "guest's_Bader_charge_e": 0.83, "cell's_moment_μB": 1.0, "guest's_Hirshfeld_moment_μB": 0.04, "highest_filled_level": {"over_the_film's_valence_edge_eV": 2.3, "share_on_the_guest": 0.03}, "film's_strain_energy_eV": -0.25, "atoms_within_3.6_Å_of_the_guest_xyz": "H -1.15 1.50 -1.75; H -1.70 -1.24 -1.59; H -0.30 -1.62 2.14; H -1.28 2.43 0.23; H 0.24 -2.72 0.61; H 2.40 -1.30 0.93; C -2.43 -0.32 1.58; H 0.95 -0.37 -2.73; C 0.26 1.51 2.55; C -2.26 1.07 1.62; C 0.92 0.36 2.82; H 0.60 2.29 1.88; C -2.18 1.16 -1.77; H -0.61 -0.86 -2.90; C -2.31 2.10 0.53; H 0.36 1.41 -2.86; C -1.65 -1.08 -2.67; C -2.93 1.54 -0.73; H 2.49 0.37 -2.36; C 2.28 -0.07 2.67; C 2.89 -0.88 1.80; C -0.71 -1.50 3.15"}, "highest_top": {"distance_from_the_lowest_site_Å": 6.1, "film's_bonds_changed_since_then": "none", "neighbours_Å": "H 2.10, H 2.26, H 2.40, C 2.50, H 2.52, C 2.55, H 2.58, C 2.85, C 2.92", "guest's_Bader_charge_e": 0.79, "cell's_moment_μB": 1.0, "guest's_Hirshfeld_moment_μB": 0.01, "film's_strain_energy_eV": 0.58, "atoms_within_3.6_Å_of_the_guest_xyz": "H 0.44 0.47 2.00; H 1.24 -1.30 1.36; H -0.68 2.17 0.76; C -1.49 0.77 -1.85; H -2.14 0.07 -1.33; C -0.32 0.31 -2.51; H -1.70 -0.01 1.95; C 2.21 -0.83 1.23; C 0.35 -0.91 -2.63; C 0.09 -2.13 -1.89; C 1.04 -2.54 -1.01; C 0.55 1.17 2.80; C 2.88 -1.12 0.12; C -1.61 2.16 -1.61; H 0.94 3.04 -0.38; H 0.37 2.16 2.38; H -0.40 -1.60 2.81; C -1.61 2.69 0.94; H -2.78 -1.81 -0.20; C 2.47 -2.05 -1.03; C -1.90 0.75 2.72; C 0.51 1.32 -3.15; H 0.88 -3.44 -0.45"}, "hops": [{"top_eV": 1.09, "neighbours_at_the_top_Å": "H 2.20, H 2.36, H 2.40, H 2.47, H 2.50, H 2.66", "next_site_eV": 0.67, "neighbours_there_Å": "H 2.33, H 2.42, H 2.52, H 2.61, H 2.66, H 2.70, H 2.78, H 2.79, H 2.83, C 2.83, C 2.92", "guest_moves_Å": 4.4, "film's_largest_move_Å": 0.5}, {"top_eV": 1.49, "neighbours_at_the_top_Å": "H 2.10, H 2.26, H 2.40, C 2.50, H 2.52, C 2.55, H 2.58, C 2.85, C 2.92", "next_site_eV": 0.46, "neighbours_there_Å": "H 2.10, H 2.60, H 2.68, C 2.70, C 2.71, C 2.75, C 2.83", "guest_moves_Å": 4.6, "film's_largest_move_Å": 0.6}, {"top_eV": 1.02, "neighbours_at_the_top_Å": "H 2.14, H 2.59, C 2.68, H 2.69, C 2.69, H 2.73, H 2.77, C 2.82", "next_site_eV": 0.29, "neighbours_there_Å": "H 2.40, H 2.49, H 2.54, H 2.71, H 2.74, H 2.76, C 3.13", "guest_moves_Å": 3.4, "film's_largest_move_Å": 0.3}], "film's_bonds_changed_at_the_end": "none", "lasting_change_in_the_film_eV": 0.0}}, "cell 2": {"search": "117 pulls and 5 bands met 12 sites and 6 converged saddles, in 3,574 force calls, until nothing was left to try.", "barrier_eV": {"r²SCAN": 1.59, "r²SCAN+rVV10": 1.6, "PBEsol": 1.52, "HSE06": 1.56, "DD-PBE0": 1.55}, "r²SCAN": {"lowest_site": {"film's_bonds_changed": "none", "neighbours_Å": "H 2.66, H 2.84, C 2.87, C 2.89, H 2.89, C 3.18", "guest's_Bader_charge_e": 0.86, "cell's_moment_μB": 1.0, "guest's_Hirshfeld_moment_μB": 0.01, "film's_strain_energy_eV": 0.19, "atoms_within_3.6_Å_of_the_guest_xyz": "H -0.65 2.43 0.86; H 1.57 0.57 -2.30; C -2.45 -1.35 0.64; C -2.17 -1.80 -0.65; H -1.24 1.16 2.34; H -1.39 -2.56 -0.73; H 0.54 -2.42 1.78; C -1.76 -1.89 1.79; C -0.68 3.07 -0.02; C -2.16 0.03 -2.34; C -1.42 -1.00 2.76; H 3.26 -0.21 0.10; H 0.92 -1.69 -2.74; H 2.80 -1.94 -0.18; H 1.79 2.74 1.05; C -1.90 0.44 2.88; H 3.19 1.37 -0.69; C -3.36 -0.28 1.07; C -1.27 0.30 -3.29; C -2.68 -1.33 -1.98"}, "highest_top": {"distance_from_the_lowest_site_Å": 6.8, "film's_bonds_changed_since_then": "none", "neighbours_Å": "H 2.09, H 2.14, H 2.21, H 2.24, H 2.37, H 2.71", "guest's_Bader_charge_e": 0.83, "cell's_moment_μB": 1.0, "guest's_Hirshfeld_moment_μB": 0.01, "film's_strain_energy_eV": 0.65, "atoms_within_3.6_Å_of_the_guest_xyz": "H 0.01 -1.95 0.76; H 0.66 1.52 -1.35; H -1.92 -0.42 1.02; H -1.53 1.13 -1.18; H 2.08 -0.90 0.70; H 0.96 2.28 1.11; H 2.54 1.11 -0.73; C -2.71 -1.03 0.55; C -1.63 2.20 -1.36; C -2.78 -0.86 -0.98; C 0.46 -2.80 1.24; C 0.66 2.56 -1.66; H -0.36 0.61 -3.18; C 2.69 -1.79 0.59; H -1.39 2.88 0.76; C -1.16 3.19 -0.27; C 1.31 3.20 0.62; H 0.38 -2.64 2.31; C 0.37 3.49 -0.53; C -2.44 -2.03 -1.67"}, "hops": [{"top_eV": 1.59, "neighbours_at_the_top_Å": "H 2.09, H 2.14, H 2.21, H 2.24, H 2.37, H 2.71", "next_site_eV": 1.03, "neighbours_there_Å": "H 2.31, H 2.37, H 2.44, H 2.45, H 2.58, H 2.58, C 2.86", "guest_moves_Å": 8.3, "film's_largest_move_Å": 0.7, "lesser_sites_passed": 1}, {"top_eV": 1.55, "neighbours_at_the_top_Å": "H 2.17, H 2.37, H 2.37, C 2.60, C 2.67, H 2.75, H 2.91", "next_site_eV": 0.0, "neighbours_there_Å": "H 2.66, H 2.84, C 2.87, C 2.89, H 2.89, C 3.18", "guest_moves_Å": 4.3, "film's_largest_move_Å": 0.7}], "film's_bonds_changed_at_the_end": "none", "lasting_change_in_the_film_eV": 0.0}}}, "doubts": ["Some of these results are doubtful; see the notes after them."], "notes_on_the_results": {"doubts": ["At the highest top in cell 1, in PBEsol, an electron lies in the film, away from the guest.", "At the highest top in cell 1, in r²SCAN, r²SCAN+rVV10, HSE06 and DD-PBE0, much of the spin lies in the film, away from the guest.", "At the lowest site in cell 2, in r²SCAN, r²SCAN+rVV10, PBEsol, HSE06 and DD-PBE0, an electron lies in the film, away from the guest.", "At the lowest site in cell 2, the program questions the state or energy in r²SCAN, r²SCAN+rVV10 and PBEsol (unconfirmed_state).", "At the highest top in cell 2, in r²SCAN, r²SCAN+rVV10, PBEsol, HSE06 and DD-PBE0, an electron lies in the film, away from the guest."]}, "run_times": ["further relaxations at one charge, in r²SCAN at the searches' cutoff, in our DFT code, 2 runs (151 atoms): 720 to 1,023 s each on 16 vCPUs (AMD EPYC).", "a stretch of the search for hops, in r²SCAN at the searches' cutoff, in our DFT code, 4 runs (151 atoms): 1,763 to 7,751 s each on 16 vCPUs (Intel Xeon, Intel Xeon 6975P-C).", "single points in r²SCAN, with the search for lower states, in our DFT code, 5 runs (150 to 151 atoms): 119 to 452 s each on 8 vCPUs (AMD EPYC, Intel Xeon).", "single points in r²SCAN, then r²SCAN+rVV10, then PBEsol, with the search for lower states, in our DFT code, 5 runs (151 atoms): 171 to 603 s each on 8 vCPUs (AMD EPYC, Intel Xeon).", "single points in HSE06, then DD-PBE0, with the search for lower states, in our DFT code, 4 runs (151 atoms): 29 to 44 s each on one H100.", "relaxations of the film with the guest taken out, in r²SCAN at the searches' cutoff, in our DFT code, 2 runs (150 atoms): 124 to 176 s each on 4 vCPUs (AMD EPYC, Intel Xeon).", "single points in HSE06, then DD-PBE0, with the search for lower states, in our DFT code (151 atoms): 1,484 s on 16 vCPUs (Intel Xeon)."]}